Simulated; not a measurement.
{"formula": "Nb2WRh9", "space_group": "P4/mmm", "property": "plasma frequency and Fermi velocity", "method": {"name": "r²SCAN", "program": "The DFT code and BoltzTraP2 26.3.1", "known_error": "In our tests on 28 metals, its plasma frequencies missed the measured ones by 13% in the median and were mostly too high, most of all in the magnets Fe and FeSn, at 1.7 and 2.6 times the measured."}, "notes": ["BoltzTraP2 interpolated the bands from 5325 irreducible k-points. The sums over the Fermi surface are at 300 K, without spin–orbit coupling. The plasma frequency is Drude's, unscreened. All electrons are taken to have one mean free path λ, which isn't calculated. Correlations that make electrons heavier are left out."], "values": {"plasma_frequency_eV": 5.25, "rms_fermi_velocity_1e5_m_per_s": 5.45, "resistivity_times_mean_free_path_1e-16_ohm_m2": 10.3, "lowest_plasma_frequency_eV": 5.0, "highest_plasma_frequency_eV": 5.37, "resistivity_times_mean_free_path_along_best_axis_1e-16_ohm_m2": 9.82, "resistivity_times_mean_free_path_along_worst_axis_1e-16_ohm_m2": 11.5}, "structure": {"cell": {"a": 3.855, "c": 11.572}, "sites": [["Nb", "2g", 0, 0, 0.3345], ["W", "1a", 0, 0, 0], ["Rh", "1c", 0.5, 0.5, 0], ["Rh", "2e", 0, 0.5, 0.5], ["Rh", "2h", 0.5, 0.5, 0.3315], ["Rh", "4i", 0, 0.5, 0.1622]], "relaxed_in": "r²SCAN", "starting_structure": "a calculated one from the Alexandria database"}, "ground_state": {"method": "r²SCAN", "program": "dft", "energy_above_hull_meV_per_atom": 13, "magnetic_order": "none"}, "notes_on_the_results": {"notes": ["The plasma frequency is 5.37 eV in the ab plane and 5.00 along c, with a root mean square of 5.25. On their own k-mesh, these sums have 0.51 states per eV and atom at the Fermi level.", "The resistivity times λ is 9.82 × 10⁻¹⁶ Ω m² in the ab plane and 11.5 along c, with a harmonic mean of 10.3."]}, "run_times": {"this_property": ["r²SCAN single point with band energies (12 atoms, 256 k-points, bands at 56 k-points): 28 s on 4 vCPUs (Intel Xeon).", "r²SCAN single point with band energies, 18 runs (12 atoms, 256 k-points): from 9 s (bands at 300 k-points) to 36 s (bands at 761 k-points) on 16 vCPUs, summing to 6.5 min.", "BoltzTraP2, band interpolation and Boltzmann transport, 5 runs (12 atoms): from 8 s (12 bands, 56 irreducible k-points) to 52 s (13 bands, 1,944 irreducible k-points) on 4 vCPUs (AMD EPYC), summing to 99 s.", "BoltzTraP2, band interpolation and Boltzmann transport (12 atoms, 13 bands, 5,325 irreducible k-points): 2.7 min on 32 vCPUs (Intel Xeon).", "Together these used 3.3 vCPU-hours."]}}